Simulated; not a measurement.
{"formula": "Hf2TiRu3", "space_group": "P4/mmm", "property": "relaxed structure and formation energy", "method": {"name": "r²SCAN", "program": "dft", "known_error": "On alloys and other crystals with few anions or none in our tests, it missed measured formation enthalpies by 0.05 eV per atom and volumes by 1.5% on average. Its competing phases and elements may have used any of our builds. Put on one zero, their energies agreed within 0.13 meV per atom in nine of ten, but about one magnetic run in fifty ended in another state."}, "notes": ["A learned potential took the relaxation's first steps, and DFT finished it. No distortion of lower symmetry was looked for, except any that an order of spins or orbitals brings, so the crystal may be unstable against one.", "The values with spin–orbit coupling rest on a further run, with no atom moved. All the others leave it out.", "The hull is built from a list of measured and predicted phases of these elements, in the same method. Most of those were relaxed by a learned potential and then loosely by DFT, which in a few left the potential's cell as it was.", "In our tests the cohesive energies of 22 transition metals missed by 0.4 eV per atom on average, and a compound carries its elements' errors in proportion.", "The states at the Fermi level are averaged over about 0.1 eV.", "A label such as Ru1 counts that element's sites, in the structure's order.", "The formation energy is relative to hcp Hf, ω-Ti (lower in r²SCAN than its usual form) and hcp Ru.", "Our list of phases has no other structure of this formula, so none was compared."], "structure": {"cell": {"a": 3.179, "c": 9.536}, "sites": [["Hf", "2g", 0, 0, 0.329], ["Ti", "1a", 0, 0, 0], ["Ru", "1d", 0.5, 0.5, 0.5], ["Ru", "2h", 0.5, 0.5, 0.1575]], "relaxed_in": "r²SCAN", "before_relaxation": {"source": "a calculated one from the Alexandria database", "space_group": "P4/mmm", "cell": {"a": 3.184, "c": 9.622}, "sites": [["Hf", "2g", 0, 0, 0.3288], ["Ti", "1a", 0, 0, 0], ["Ru", "1d", 0.5, 0.5, 0.5], ["Ru", "2h", 0.5, 0.5, 0.1575]]}}, "values": {"formation_energy_eV_per_atom": -0.83, "energy_above_hull_meV_per_atom": 26, "cohesive_energy_eV_per_atom": 6.88, "band_gap_eV": 0.0, "states_at_fermi_level_per_eV_per_atom": 0.2, "unenhanced_sommerfeld_coefficient_mJ_per_K2_per_mol_of_atoms": 0.48, "density_g_per_cm3": 12.2, "volume_Å3_per_atom": 16.06, "magnetic_order": "none", "formation_energy_with_spin_orbit_eV_per_atom": -0.836, "band_gap_with_spin_orbit_eV": 0.0, "states_at_fermi_level_with_spin_orbit_per_eV_per_atom": 0.2, "dimensions_of_bonding": 3, "is_polar": false, "nearest_neighbours_Å": {"Ti–Ru": 2.7, "Hf–Ru": 2.78}, "neighbours": {"Hf": "8 Ru at 2.78 Å, 1 Ti at 3.14 Å and 5 Hf (4 at 3.18 and 1 at 3.26 Å)", "Ti": "8 Ru at 2.70 Å, 2 Hf at 3.14 Å and 4 Ti at 3.18 Å", "Ru1": "8 Hf at 2.78 Å and 6 Ru (4 at 3.18 and 2 at 3.27 Å)", "Ru2": "4 Ti at 2.70 Å, 4 Hf at 2.78 Å and 6 Ru (1 at 3.00, 4 at 3.18 and 1 at 3.27 Å)"}, "lowest_mixture_of_other_formulas": [{"formula": "HfRu", "space_group": "Pm-3m", "share_of_atoms": 0.667, "formation_energy_eV_per_atom": -0.864, "structure_is_from": "the Materials Project"}, {"formula": "TiRu", "space_group": "Pm-3m", "share_of_atoms": 0.333, "formation_energy_eV_per_atom": -0.839, "structure_is_from": "the Materials Project"}], "energy_above_that_mixture_meV_per_atom": 26}, "notes_on_the_results": {"notes": ["No lower state came from starting with parallel spins.", "Its electrons could fill whole bands, but these overlap the next by at least 1.32 eV."]}, "run_times": {"relaxation_and_ground_state": ["The learned potential PET-MAD, first guess at the structure, which DFT may not use (6 atoms): 8 s on 4 vCPUs (AMD EPYC).", "r²SCAN single point, 5 runs (6 atoms): from 7 s (324 k-points, light settings) to 13 s (968 k-points) on 4 vCPUs (AMD EPYC), summing to 52 s.", "r²SCAN relaxation (6 atoms, 384 k-points, 6 steps): 16 s on 4 vCPUs (AMD EPYC).", "r²SCAN relaxation (6 atoms, 968 k-points, 5 steps): 9 s on 16 vCPUs (AMD EPYC).", "r²SCAN single point with band energies (6 atoms, 432 k-points, bands at 234 k-points): 21 s on 4 vCPUs (AMD EPYC).", "r²SCAN single point with density of states (6 atoms, 243 k-points, 1,944-point k-mesh for the density of states): 12 s on 4 vCPUs (AMD EPYC).", "r²SCAN+SOC single point with density of states (6 atoms, 243 k-points, 1,944-point k-mesh for the density of states): 17 s on 16 vCPUs (AMD EPYC).", "Together these used 14 vCPU-minutes."]}}